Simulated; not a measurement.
{"formula": "Ca5B3N6", "space_group": "Im-3m", "property": "electric field gradients and quadrupole couplings", "method": {"name": "r²SCAN", "program": "dft", "known_error": "In our tests on 74 crystals, 83 quadrupole couplings of various elements lay typically 10% from the measured ones, and within 25% four times in five, though small ones can be far off."}, "notes": ["The gradients are for atoms at rest. Vzz is the tensor's principal value of largest size. A coupling is the size of eQVzz/h, for the isotope's tabulated quadrupole moment Q (Stone, IAEA, INDC(NDS)-0833, 2021). A site's number counts its element's sites in the structure's order."], "caution": "Some of these results are doubtful; see the notes after them.", "structure": {"cell": {"a": 7.343}, "sites": [["Ca", "2a", 0, 0, 0], ["Ca", "8c", 0.25, 0.25, 0.25], ["B", "6b", 0, 0.5, 0.5], ["N", "12e", 0.3174, 0, 0]], "relaxed_in": "r²SCAN", "starting_structure": "a calculated one from the Materials Project"}, "values": {"sites": {"Ca1": {"Vzz_1e21_V_per_m2": 0.0}, "Ca2": {"Vzz_1e21_V_per_m2": -2.58, "asymmetry": 0.0, "isotope": "43Ca", "quadrupole_coupling_size_MHz": 2.54, "highest_NQR_line_MHz": 0.545}, "B": {"Vzz_1e21_V_per_m2": -3.68, "asymmetry": 0.0, "Vzz_axis": "along ⟨100⟩ (towards a neighbouring N)", "isotope": "11B", "quadrupole_coupling_size_MHz": 3.61, "highest_NQR_line_MHz": 1.8}, "N": {"Vzz_1e21_V_per_m2": -1.9, "asymmetry": 0.0, "isotope": "14N", "quadrupole_coupling_size_MHz": 0.939, "highest_NQR_line_MHz": 0.704}}}, "ground_state": {"method": "r²SCAN", "program": "dft", "energy_above_hull_meV_per_atom": 41, "magnetic_order": "none"}, "notes_on_the_results": {"notes": ["Among the atoms of B, Vzz lies along 3 different directions.", "By Löwdin's projections, B's p orbital along the axis of Vzz holds 0.82 electrons, and the two across it 0.68 each on average. These counts move charge from anions to cations, so they compare only between sites with like neighbours, and to about 0.03 electron. In our tests an imbalance of under 0.2 electron followed the gradient poorly.", "At Ca2 and N, a coarser mesh of k-points may change the gradient by up to a quarter, or by 0.04 × 10²¹ V/m² where it is small."]}, "run_times": {"this_property": ["r²SCAN single point with electric field gradients, 2 runs (14 atoms): 7 s (8×8×8 k-mesh) and 11 s (10×10×10 k-mesh) on 4 vCPUs (AMD EPYC).", "r²SCAN single point (14 atoms, 8×8×8 k-mesh): 9 s on 4 vCPUs (AMD EPYC).", "Together these used 1.8 vCPU-minutes."]}}